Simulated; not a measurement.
{"material": "amorphous SiO₂/largely crystalline HfO₂ with an oxide layer of 75% W and 25% Lu", "family": "dipole layers between amorphous silica and largely crystalline hafnia", "design": {"dopant": "Lu", "codopant": "W", "share": 75}, "added_cations_1e14_per_cm2": {"Lu": 1.81, "W": 5.44}, "method": "Learned potentials made this structure. NEP89 quenched the two films, and PET-MAD relaxed them, and then, with every mass set to 25 u, melted the middle of the stack at 5000 K, held it at 3200 K for 4.5 ps, cooled it to 1400 K in 9 ps and then to 100 K, and relaxed it. r²SCAN at 500 eV (PAW, Γ point, dipole correction) then relaxed it for up to 12 steps, towards 0.12 eV/Å. Atoms tagged 0 stayed where the potentials put them, and those tagged 2 moved as one body. The undoped stacks' and crystalline oxides' values were calculated beforehand in the DFT code, with the same PAW files. A threshold shift is the vacuum step of a blank, which is the same stack with a layer of HfO₂, less this stack's.", "check_against_measurements": "This method missed its check: for six elements, differences between mean shifts were 0.32 V off, where 0.25 was allowed and predicting no change gives 0.44. That supports a large change's direction, and not its size. The other quantities are unchecked. No measured shift was compared for Lu. No measured shift was compared for W.", "limits": "There is no silicon channel, gate metal or fixed charge, and the layer was put at the interface by hand. The potentials have no explicit long-range electrostatics. PET-MAD's energies favour large dipoles more than r²SCAN's do, so it probably exaggerates differences between layers. The slab's free faces can set its gap. The melt's height is fixed by an assumed volume for each oxide, which the added thickness mostly repeats.", "note": "This is one small glass. Its step scatters from glass to glass by 0.6 to 1.2 V, depending on the layer, so only the mean of many is a prediction. A state's shares are as the DFT code divides it among the atoms, and another division would give other shares.", "zero_of_the_shifts": "The blank only adds HfO₂ to HfO₂, which should shift nothing, yet its vacuum step lies 0.26 ± 0.05 V from that of the stack with no layer, for an unknown cause. So the zero of these shifts is unsure by about that much, and those from the blank were mostly more negative than the measured ones. This layer's mean shift is negative from the blank and positive from the stack with no layer, so the calculation doesn't show which way it moves a threshold.", "threshold_shift_of_all_cells_V": {"mean": -0.038, "standard_error": 0.074, "cells": 126, "mean_from_the_stack_with_no_layer": 0.243}, "r2SCAN": {"vacuum_step_hafnia_less_silica_eV": -1.02, "slab_gap_eV": 2.461, "highest_filled_state_shares": {"O": 0.95, "Si": 0.0, "Hf": 0.05, "Lu": 0.0, "W": 0.0}, "lowest_empty_state_shares": {"O": 0.4, "Si": 0.01, "Hf": 0.01, "Lu": 0.01, "W": 0.57}, "threshold_shift_V": -0.657, "largest_force_left_eV_per_angstrom": 0.109, "dopants": {"Lu": {"effective_coordination_number": 4.79, "oxygen_bond_angstrom": 2.173, "share_of_its_oxygens_on_Si": 0.36, "share_of_its_oxygens_on_Hf": 0.18}, "W": {"effective_coordination_number": 4.37, "oxygen_bond_angstrom": 1.825, "share_of_its_oxygens_on_Si": 0.04, "share_of_its_oxygens_on_Hf": 0.62}}, "Si_O_Si_bridges": 45, "oxygens_on_one_Si": 6, "O_O_bonds": 0}, "structure_from_the_learned_potentials": {"cell_angstrom": [10.5, 10.5, 30.0], "elements": "O O O O Si O O Si Si Si O O Si O O O O Si Si O O O O O Si Si O Si O O O O O Si Si Si O Si Si Si Si O O O O O O Si O O O O O O O O O O Si Si Si O O Si O O Si O O O Si O O O Hf O O Hf O O O Hf O O Hf O Hf Hf O O O O Hf Hf Hf O O O Hf Hf O O O O O O O Hf Hf Hf Hf O O Hf Hf O O O O Hf O O Hf Hf O Hf O Hf O O O Hf O O O O O O Hf O O O O O O O O Lu O O W O W O O W O O O O O W O O W O O Lu W O O O O", "tags": "01001011111001110110111010011010100000000111001001101010000100000110111021211212122221222112111221122222221111111222111112112112121212122222121111111111111111111111111111111", "positions_angstrom": [[6.782, 2.084, 7.278], [9.912, 8.278, 10.394], [2.41, 1.189, 8.076], [6.141, 0.869, 5.039], [0.412, 7.364, 11.378], [6.708, 7.78, 6.307], [5.2, 7.574, 11.786], [10.275, 0.93, 11.298], [10.375, 5.277, 9.571], [6.406, 8.632, 11.55], [2.396, 3.05, 11.739], [4.824, 8.987, 5.16], [7.979, 6.825, 6.725], [4.929, 2.238, 11.752], [4.954, 5.969, 9.715], [0.955, 6.287, 10.273], [10.348, 5.186, 7.96], [2.375, 0.343, 9.503], [8.631, 7.512, 9.654], [9.706, 1.882, 7.681], [1.202, 0.645, 10.582], [7.543, 8.598, 12.768], [8.916, 5.928, 10.004], [5.014, 4.557, 7.476], [5.17, 0.915, 10.826], [10.426, 5.354, 6.345], [1.465, 5.712, 5.893], [0.852, 3.531, 11.826], [2.185, 9.298, 9.069], [2.702, 5.34, 8.171], [0.207, 3.9, 10.353], [10.083, 3.88, 5.788], [10.447, 2.243, 12.228], [9.359, 0.531, 8.515], [7.016, 2.098, 5.666], [4.957, 0.007, 5.767], [5.346, 5.989, 5.217], [6.513, 0.741, 8.135], [1.21, 9.049, 7.799], [5.143, 7.518, 5.827], [9.977, 2.309, 6.134], [7.259, 8.157, 10.242], [9.562, 10.342, 12.266], [0.822, 4.691, 12.943], [9.336, 6.486, 5.85], [7.905, 10.429, 8.154], [3.743, 0.462, 10.291], [2.366, 6.455, 7.044], [0.948, 1.643, 5.8], [5.885, 10.148, 11.531], [6.11, 1.279, 9.584], [7.331, 5.355, 6.914], [2.182, 10.469, 14.124], [8.602, 1.874, 5.326], [3.928, 3.586, 9.717], [1.222, 7.476, 7.589], [6.362, 3.542, 5.265], [3.753, 7.246, 6.69], [2.174, 0.802, 6.48], [5.329, 5.989, 11.316], [5.979, 4.816, 6.195], [10.334, 9.829, 8.074], [5.356, 10.391, 7.364], [4.13, 4.898, 8.792], [1.809, 9.721, 6.451], [4.281, 4.903, 11.974], [3.894, 3.45, 11.342], [3.577, 0.885, 5.659], [9.265, 1.014, 10.044], [6.788, 5.584, 11.827], [8.375, 9.966, 13.281], [8.545, 7.534, 8.045], [7.655, 5.589, 23.135], [9.564, 6.934, 21.276], [2.403, 6.708, 23.432], [2.433, 6.731, 21.329], [2.482, 9.219, 20.825], [9.405, 1.456, 23.433], [7.248, 2.858, 18.829], [7.653, 8.115, 22.943], [8.117, 8.73, 19.808], [4.153, 4.124, 24.532], [4.145, 2.868, 22.948], [5.904, 8.081, 24.894], [2.403, 1.459, 23.433], [5.206, 9.373, 19.64], [5.906, 6.707, 23.426], [4.153, 9.374, 24.53], [2.406, 5.274, 24.961], [2.622, 8.063, 15.584], [10.228, 3.69, 16.795], [0.65, 8.114, 22.945], [7.566, 2.852, 20.768], [1.467, 3.857, 18.11], [6.241, 4.515, 18.687], [5.907, 5.273, 24.955], [0.652, 2.865, 22.95], [5.828, 6.969, 21.343], [6.35, 7.152, 16.833], [5.905, 1.457, 23.431], [9.404, 2.829, 24.903], [2.401, 8.081, 24.901], [5.904, 0.021, 24.958], [2.405, 0.023, 24.959], [4.153, 0.342, 23.139], [7.653, 2.865, 22.947], [0.96, 7.362, 18.829], [2.543, 7.387, 17.667], [7.647, 6.815, 20.584], [4.13, 2.645, 20.749], [2.056, 0.269, 19.586], [1.724, 7.608, 12.344], [7.588, 5.038, 16.963], [0.654, 9.37, 24.53], [7.654, 9.369, 24.528], [9.405, 0.02, 24.96], [5.322, 4.132, 20.39], [5.941, 1.703, 21.295], [9.368, 1.999, 21.189], [1.455, 6.304, 13.853], [3.894, 7.044, 19.001], [7.655, 0.34, 23.141], [0.849, 7.806, 20.766], [4.092, 7.888, 20.756], [9.403, 8.078, 24.898], [0.652, 2.9, 20.75], [3.894, 0.547, 16.316], [7.656, 4.123, 24.528], [2.832, 9.58, 18.099], [9.403, 5.272, 24.957], [3.938, 1.165, 19.179], [0.655, 4.122, 24.534], [2.305, 1.541, 21.292], [5.903, 2.832, 24.899], [0.145, 4.327, 19.559], [0.655, 0.338, 23.14], [0.656, 5.587, 23.141], [2.403, 2.832, 24.905], [9.406, 6.706, 23.428], [4.145, 8.117, 22.945], [4.727, 3.892, 17.574], [4.153, 5.591, 23.14], [0.175, 9.702, 19.803], [2.338, 5.459, 17.247], [4.868, 9.773, 14.237], [8.707, 4.529, 14.442], [4.903, 3.136, 14.967], [8.104, 6.202, 13.242], [0.072, 6.838, 15.392], [5.05, 5.916, 16.139], [9.227, 9.506, 18.647], [7.787, 4.851, 20.416], [8.604, 3.841, 16.077], [2.541, 3.111, 16.403], [6.154, 0.562, 17.414], [3.87, 4.238, 15.929], [7.734, 2.334, 15.933], [6.68, 6.601, 18.727], [2.975, 5.29, 14.628], [5.062, 8.675, 16.996], [8.67, 0.571, 18.397], [4.768, 10.236, 18.132], [0.938, 1.829, 18.994], [10.398, 9.139, 17.026], [9.42, 8.151, 15.812], [7.421, 0.535, 13.905], [2.599, 3.658, 19.836], [5.943, 1.202, 15.273], [3.346, 9.738, 15.134], [8.202, 8.363, 17.3], [9.936, 6.869, 12.607], [9.357, 9.347, 14.504], [7.831, 7.241, 15.241]]}, "structure_after_r2SCAN": {"cell_angstrom": [10.5, 10.5, 30.0], "elements": "O O O O Si O O Si Si Si O O Si O O O O Si Si O O O O O Si Si O Si O O O O O Si Si Si O Si Si Si Si O O O O O O Si O O O O O O O O O O Si Si Si O O Si O O Si O O O Si O O O Hf O O Hf O O O Hf O O Hf O Hf Hf O O O O Hf Hf Hf O O O Hf Hf O O O O O O O Hf Hf Hf Hf O O Hf Hf O O O O Hf O O Hf Hf O Hf O Hf O O O Hf O O O O O O Hf O O O O O O O O Lu O O W O W O O W O O O O O W O O W O O Lu W O O O O", "tags": "01001011111001110110111010011010100000000111001001101010000100000110111021211212122221222112111221122222221111111222111112112112121212122222121111111111111111111111111111111", "positions_angstrom": [[6.782, 2.084, 7.278], [9.879, 8.267, 10.394], [2.41, 1.189, 8.076], [6.141, 0.869, 5.039], [0.409, 7.364, 11.361], [6.708, 7.78, 6.307], [5.165, 7.526, 11.786], [10.247, 0.908, 11.303], [10.363, 5.259, 9.568], [6.363, 8.577, 11.507], [2.372, 3.016, 11.719], [4.824, 8.987, 5.16], [7.979, 6.825, 6.725], [4.913, 2.21, 11.747], [4.92, 5.985, 9.7], [0.933, 6.284, 10.253], [10.348, 5.186, 7.96], [2.354, 0.34, 9.503], [8.612, 7.489, 9.654], [9.706, 1.882, 7.681], [1.172, 0.61, 10.582], [7.527, 8.512, 12.688], [8.902, 5.906, 10.012], [5.014, 4.557, 7.476], [5.155, 0.893, 10.812], [10.426, 5.354, 6.345], [1.465, 5.712, 5.893], [0.83, 3.511, 11.814], [2.187, 9.293, 9.064], [2.702, 5.34, 8.171], [0.204, 3.877, 10.33], [10.083, 3.88, 5.788], [10.424, 2.223, 12.22], [9.359, 0.531, 8.515], [7.016, 2.098, 5.666], [4.957, 0.007, 5.767], [5.346, 5.989, 5.217], [6.513, 0.741, 8.135], [1.21, 9.049, 7.799], [5.143, 7.518, 5.827], [9.977, 2.309, 6.134], [7.206, 8.1, 10.195], [9.514, 10.325, 12.264], [0.761, 4.692, 12.891], [9.336, 6.486, 5.85], [7.905, 10.429, 8.154], [3.716, 0.47, 10.29], [2.366, 6.455, 7.044], [0.948, 1.643, 5.8], [5.849, 10.093, 11.477], [6.1, 1.273, 9.58], [7.331, 5.355, 6.914], [1.928, 10.296, 14.096], [8.602, 1.874, 5.326], [3.931, 3.578, 9.708], [1.222, 7.476, 7.589], [6.362, 3.542, 5.265], [3.753, 7.246, 6.69], [2.174, 0.802, 6.48], [5.288, 5.955, 11.296], [5.979, 4.816, 6.195], [10.334, 9.829, 8.074], [5.356, 10.391, 7.364], [4.13, 4.898, 8.792], [1.809, 9.721, 6.451], [4.243, 4.878, 11.958], [3.872, 3.42, 11.333], [3.577, 0.885, 5.659], [9.249, 1.012, 10.042], [6.75, 5.517, 11.747], [8.32, 9.879, 13.239], [8.545, 7.534, 8.045], [7.442, 5.307, 22.934], [9.364, 6.646, 21.07], [2.19, 6.426, 23.23], [2.226, 6.455, 21.129], [2.294, 8.94, 20.612], [9.192, 1.175, 23.232], [7.008, 2.672, 18.596], [7.44, 7.834, 22.742], [7.882, 8.517, 19.738], [3.94, 3.843, 24.33], [3.932, 2.586, 22.747], [5.691, 7.799, 24.693], [2.19, 1.178, 23.232], [5.015, 9.085, 19.432], [5.692, 6.425, 23.225], [3.94, 9.092, 24.328], [2.193, 4.992, 24.76], [2.415, 7.804, 15.351], [10.034, 3.426, 16.639], [0.437, 7.833, 22.744], [7.337, 2.587, 20.536], [1.257, 3.56, 17.936], [5.973, 4.309, 18.474], [5.694, 4.991, 24.754], [0.439, 2.584, 22.749], [5.598, 6.672, 21.154], [6.178, 6.945, 16.694], [5.692, 1.176, 23.23], [9.191, 2.548, 24.702], [2.188, 7.8, 24.7], [5.691, -0.26, 24.757], [2.192, -0.258, 24.758], [3.94, 0.061, 22.938], [7.44, 2.583, 22.746], [0.805, 7.095, 18.644], [2.377, 7.104, 17.492], [7.43, 6.543, 20.426], [3.916, 2.368, 20.56], [1.836, -0.022, 19.378], [1.729, 7.606, 12.31], [7.474, 4.898, 16.828], [0.44, 9.088, 24.329], [7.441, 9.088, 24.327], [9.192, -0.262, 24.758], [5.09, 3.859, 20.179], [5.724, 1.429, 21.079], [9.14, 1.73, 20.992], [1.416, 6.32, 13.842], [3.719, 6.753, 18.816], [7.442, 0.058, 22.94], [0.64, 7.53, 20.576], [3.884, 7.604, 20.574], [9.19, 7.797, 24.696], [0.426, 2.611, 20.558], [3.726, 0.362, 16.172], [7.442, 3.842, 24.327], [2.628, 9.311, 17.856], [9.19, 4.991, 24.756], [3.72, 0.873, 18.986], [0.442, 3.84, 24.333], [2.085, 1.24, 21.085], [5.69, 2.551, 24.698], [-0.088, 4.027, 19.362], [0.442, 0.057, 22.939], [0.443, 5.306, 22.94], [2.19, 2.55, 24.704], [9.193, 6.424, 23.227], [3.932, 7.836, 22.744], [4.462, 3.516, 17.436], [3.94, 5.309, 22.939], [-0.045, 9.437, 19.691], [2.16, 5.173, 17.102], [4.608, 9.625, 14.035], [8.58, 4.361, 14.295], [4.691, 2.928, 14.78], [8.116, 6.086, 13.133], [-0.083, 6.689, 15.36], [4.91, 5.614, 16.167], [8.957, 9.325, 18.58], [7.538, 4.588, 20.236], [8.424, 3.671, 15.927], [2.288, 2.853, 16.166], [5.994, 0.264, 17.249], [3.647, 3.975, 15.8], [7.471, 2.212, 15.783], [6.482, 6.399, 18.578], [2.871, 5.136, 14.536], [4.817, 8.435, 16.756], [8.422, 0.412, 18.415], [4.576, 9.978, 17.947], [0.733, 1.539, 18.786], [10.186, 8.985, 16.994], [9.25, 7.999, 15.751], [7.287, 0.392, 13.83], [2.374, 3.37, 19.658], [5.742, 1.033, 15.132], [3.145, 9.542, 15.015], [7.985, 8.198, 17.204], [9.952, 6.887, 12.61], [9.256, 9.235, 14.473], [7.68, 7.094, 15.11]]}, "run_times": ["melt and quench of 2 cells with the learned potential PET-MAD, 64 runs (173 atoms): 2,756 to 6,761 s each on 4 vCPUs (AMD EPYC, Intel Xeon).", "r²SCAN relaxation, 127 runs (173 atoms): 136 to 1,190 s each on 16 vCPUs (AMD EPYC, Intel Xeon).", "HSE06 single point, 4 runs (173 atoms): 491 to 932 s each on 16 vCPUs (AMD EPYC, Intel Xeon)."]}